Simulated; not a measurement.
{"formula": "HfZrO4", "space_group": "P2_1", "property": "point defect", "of": {"defect": "Y on Zr's site"}, "method": {"name": "DD-RSH-CAM supercell at one k-point, with the atoms relaxed from where r²SCAN left them after a search in PBEsol, and corrected for its size, with r²SCAN's changes of energy in a larger supercell of 192 atoms", "program": "VASP 6.6.1, with our DFT code for the band gap and the permittivities, and pydefect 0.10.1 for the correction", "known_error": "Four deep acceptors' levels were 0.4 to 1.2 eV deeper than measured; those tests had no larger supercell and no relaxation in the hybrid. This method failed a later check on impurities of many sorts, though it would have passed without the cases in Ge. It missed 6 of 24 measured levels, and we allowed at most a fifth. With each missed one put at a band edge, it was off by 19% of the gap on average, and a guess of mid-gap by 28%. That leaves out 82 more, which it hadn't settled or hadn't been run for. Of the 17 in hosts other than Ge it missed 3, and was off by 14%, against that guess's 25%."}, "notes": ["Charges from +1 to −1 were calculated, in a supercell of 96 atoms whose images lie 10.5 Å apart. There, at one mean-value k-point, away from Γ, VASP relaxed 26 defect structures with PBEsol, and then, with r²SCAN, the best at each charge that the defect held. A relaxation stops, often at its first step in the second functional, once it is predicted to gain under 4 meV more in the first or 8 meV in the second, and that gain is counted. One that runs out of steps may have up to 50 meV left. The size correction (after Kumagai and Oba) uses a static permittivity of 20 to 26 by axis.", "VASP then relaxed the perfect cell and three of the defect's structures in DD-RSH-CAM, on the same lattice. The perfect cell's atoms moved by up to 0.06 Å, which gained 0.19 eV, and the defect's structures were given the same moves beforehand. The valence-band top is the perfect cell's highest level, moved by r²SCAN's step from its k-point to the true top. The gap of 6.74 eV is DD-RSH-CAM's by our DFT code on r²SCAN's structure, plus the 0.06 eV by which relaxing widened it at the cell's k-point. These values leave out spin–orbit coupling, which narrows the ground state's gap by 0.03 eV. DD-RSH-CAM's share of exact exchange falls from 100% at short range to 20% at long range, which is the inverse of the crystal's electronic permittivity, and is half way between at 0.3 Å. Where a band edge is made of d levels whose shell isn't full, DD-RSH-CAM's gap can be far too wide: by 1 to 3 eV in the monoxides from MnO to NiO (Liu et al., 2020, J. Phys.: Condens. Matter 32, 015502). In our tests it is 0.7 eV too wide in TiO₂, whose shell is empty, and in LiCoO₂, whose cobalt has no moment, it is 6.5 eV where HSE06 gives 4.2.", "This Y has no valence electron left to give once the defect's charge is −1, so at +1 the further holes are on the host's atoms. Only the nearest neighbours are listed, so longer bonds may be left out.", "The remaining notes are on the crystal's structure and ground state.", "The gap in r²SCAN is typically 20 to 30% too narrow, by our tests."], "caution": "Some of these results are doubtful; see the notes after them.", "structure": {"cell": {"a": 5.051, "b": 5.078, "c": 5.267, "beta": 90.03}, "sites": [["Hf", "2a", 0.2324, 0, 0.032], ["Zr", "2a", 0.2341, 0.5011, 0.4687], ["O", "2a", 0.0367, 0.2498, 0.7327], ["O", "2a", 0.0386, 0.7501, 0.7709], ["O", "2a", 0.428, 0.1387, 0.3662], ["O", "2a", 0.4338, 0.6433, 0.133]], "relaxed_in": "r²SCAN", "starting_structure": "an ordered model of a disordered alloy, made by putting other elements into a structure from the Materials Project or the Crystallography Open Database and relaxing it with the learned potential PET-OMat"}, "values": {"host_band_gap_eV": 6.74, "stable_charges": [1, -1], "further_charges_may_be_stable": true, "transition_levels": [{"charges": "+1/-1", "above_valence_band_eV": 1.48, "below_conduction_band_eV": 5.26}]}, "ground_state": {"method": "r²SCAN", "program": "our DFT code", "energy_above_hull_meV_per_atom": 19, "magnetic_order": "none"}, "notes_on_the_results": {"notes": ["With r²SCAN, VASP also relaxed the states that are stable or nearly so in a larger supercell, of 192 atoms whose images lie 14.3 Å apart, and corrected them likewise. That changed their energies by −0.02 eV at +1, 0.00 eV at 0 and −0.01 eV at −1. DD-RSH-CAM wasn't run in that cell, and its energies at those charges are given the same changes.", "As the Fermi level rises through the gap, the defect's charge goes from +1 to −1. (+1/−1) lies 1.48 eV above the valence-band top and 5.26 eV below the conduction-band bottom. It takes more than one electron at once, but there the charge 0 lies 0.05 eV higher, so near that a negative U isn't shown.", "Counting from the valence-band top, the study from r²SCAN's energies, in HSE06's gap of 5.7 eV, has (+1/0) unsettled at 0.49 eV; (0/−1) at 0.76 eV. That puts (0/−1) 4.94 eV below HSE06's conduction-band bottom. That study's energy at a charge of 0 isn't plain r²SCAN's, whose self-interaction tends to spread a carrier. The trapped hole's energy is taken from its orbital, as calculated in the same structure without that carrier.", "At a charge of −1, it has 7 O at 2.16 to 2.39 Å, where Zr had 7 O at 2.04 to 2.31 Å. At a charge of +1, it has 7 O at 2.12 to 2.39 Å, where Zr had 7 O at 2.04 to 2.31 Å, and lies 0.3 Å off the site, and one O atom has moved 1.0 Å off its site, and two O have formed a bond of 1.46 Å.", "The defect's own relaxation in DD-RSH-CAM gained 0.08 eV at +1, 0.05 eV at 0 and 0.01 eV at −1. With self-interaction taken out, the study in r²SCAN traps a hole 0.76 eV from the valence-band top, at a charge of 0. Methods can differ by half an eV or more on such a carrier, even on one structure.", "The following capture's numbers are only for information, and aren't settled, since one of its two states isn't counted as stable. At a charge of 0 the defect can capture an electron from the conduction-band bottom, which frees 5.31 eV. The atoms then move, by 3.5 amu^½ Å in mass-weighted distance, and give 1.29 eV to phonons, so the emission peaks at 4.02 eV. Of that relaxation, 0.23 eV is the correction for the cell's size, mostly for the ions' polarisation beyond it. The motion and its forces are only those within the cell. By the forces that set off that motion, the phonons' mean energy is 50 meV, and so the Huang–Rhys factor is 26. That makes the band 0.60 eV wide at half its height in the cold, and 0.69 eV at 300 K. The two states' parabolas cross 3.1 eV up, which is the classical barrier to capture without light. Any error in DD-RSH-CAM's gap passes into these energies. This capture is at the level (0/−1), 1.42 eV above the valence-band top and 5.31 eV below the conduction-band bottom. That isn't among the levels above, since the state at a charge of 0 misses being stable by 0.05 eV where it comes nearest. In that state, with one unpaired electron and 75% of the atoms' spin on one O, it has 7 O at 2.16 to 2.40 Å, where Zr had 7 O at 2.04 to 2.31 Å.", "The functionals r²SCAN, HSE06 and DD-RSH-CAM agree that this defect can turn positive (a donor level) or negative (an acceptor level), but not on its charges: in r²SCAN it is stable at a charge of +1, 0 and −1; in HSE06 and DD-RSH-CAM at +1 and −1. A level counts here however deep it is, and needn't dope the crystal. Further charges may be stable in DD-RSH-CAM. The one level that can be compared is (+1/−1): HSE06 and DD-RSH-CAM put it 14% and 22% of the way up their gaps, and differ by 8% of the gap. Levels that aren't settled in r²SCAN are left out of this comparison, and the functionals may differ more on those. These results aren't independent: each hybrid starts from r²SCAN's structures and spins and tries no other charge, and r²SCAN takes HSE06's band edges."]}, "run_times": {"this_property": ["Our DFT code, r²SCAN DFPT permittivity and Born charges with their ground state (12 atoms, 90 k-points, further k-points of its own for the field's response): 8 s on 16 vCPUs (AMD EPYC).", "Our DFT code, RPA@r²SCAN dielectric matrix at one q-point with its ground state (12 atoms, 4 k-points, 1,213 empty bands, 150 eV screening cutoff): 12 s on 16 vCPUs (AMD EPYC).", "Our DFT code, DD-RSH-CAM single point (12 atoms, 36 k-points): 28 s on 16 vCPUs (Intel Xeon).", "Our DFT code, DD-RSH-CAM's screened stand-in single point with band energies (12 atoms, 36 k-points, bands at 9 k-points): 82 s on 16 vCPUs (AMD EPYC).", "Our DFT code, r²SCAN single point (12 atoms, 90 k-points): 17 s on 4 vCPUs (Intel Xeon Platinum 8488C).", "Our DFT code, HSE06 single point with band energies (12 atoms, 36 k-points, bands at 9 k-points): 2.0 min on 16 vCPUs (AMD EPYC).", "Our DFT code, r²SCAN single point with band energies (12 atoms, 128 k-points, bands at 4 k-points): 21 s on 4 vCPUs (Intel Xeon).", "Our DFT code, r²SCAN DFPT Γ-point phonons, permittivity and Born charges with their ground state (12 atoms, 90 k-points, further k-points of its own for the field's response): 1.8 min on 4 vCPUs (Intel Xeon 6975P-C).", "pydefect, finite-size charge corrections, 44 runs: 2 to 5 s each on 4 vCPUs, summing to 2.1 min.", "Its runs, timed or not, include those on the perfect crystal, and the semilocal search for the defect's structures."]}}